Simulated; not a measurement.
{"formula": "Ba2Sn", "space_group": "Pnma", "property": "point defect", "of": {"defect": "N on Sn's site"}, "method": {"name": "DD-RSH-CAM supercell at one k-point, with the atoms held where r²SCAN left them after a search in PBEsol, and corrected for its size", "program": "VASP 6.6.1, with our DFT code for the band gap and the permittivities, and pydefect 0.10.1 for the correction", "known_error": "Seventeen donors' levels were 0.19 eV from measured ones on average, but the six deeper than 0.1 eV were 0.4 off and the worst 1.7."}, "notes": ["VASP then ran DD-RSH-CAM on three of the defect's structures and on the perfect cell, with the atoms held. Those are the states that were stable in r²SCAN or might become so, and the hybrid hasn't tested any other charge. The valence-band top is the perfect cell's highest level, moved by r²SCAN's step from its k-point to the true top, and the gap of 0.2 eV is DD-RSH-CAM's by our DFT code. These values leave out spin–orbit coupling, which hardly changes the ground state's gap. DD-RSH-CAM's share of exact exchange falls from 100% at short range to 6% at long range, which is the inverse of the crystal's electronic permittivity, and is half way between at 0.4 Å."], "caution": "Some of these results are doubtful; see the notes after them.", "values": {"host_band_gap_eV": 0.24, "stable_charges": [1, 0], "transition_levels": [{"charges": "+1/0", "above_valence_band_eV": 0.16, "below_conduction_band_eV": 0.08}]}, "structure": {"cell": {"a": 8.816, "b": 5.672, "c": 10.656}, "sites": [["Ba", "4c", 0.0202, 0.25, 0.178], ["Ba", "4c", 0.1533, 0.25, 0.5795], ["Sn", "4c", 0.2491, 0.25, 0.8975]], "relaxed_in": "r²SCAN", "starting_structure": "a calculated one from the Materials Project"}, "ground_state": {"method": "r²SCAN", "program": "our DFT code", "energy_above_hull_meV_per_atom": 0, "magnetic_order": "none"}, "notes_on_the_results": {"notes": ["Those differ slightly, which adds to the error of any difference between the runs, and can by itself fail a check.", "Charges from +1 to −1 were calculated, in a supercell of 48 atoms whose images lie 13.8 Å apart. There, at one mean-value k-point, away from Γ, VASP relaxed eleven defect structures with PBEsol, and then, with r²SCAN, the best at each charge that the defect held. A relaxation stops, often at its first step in the second functional, once it is predicted to gain under 4 meV more in the first or 8 meV in the second, and that gain is counted. One that runs out of steps may have up to 50 meV left. The size correction (after Kumagai and Oba) uses a static permittivity of 23 to 30 by axis, from our DFT code's perturbation theory with r²SCAN. That functional gives this crystal a direct gap of only 0.25 eV, so the permittivity is a rough one, from a coarse k-mesh that avoids the points of high symmetry.", "As the Fermi level rises through the gap, the defect's charge goes from +1 to 0. (+1/0) lies 0.16 eV above the valence-band top and 0.08 eV below the conduction-band bottom. No negative state was found to be stable in the gap (though the crossing (0/−1) lies only 0.29 eV inside the conduction band).", "Counting from the valence-band top, the study from r²SCAN's energies, in HSE06's gap of 0.4 eV, has (+1/0) at 0.23 eV. That puts (+1/0) 0.14 eV below HSE06's conduction-band bottom.", "At a charge of +1, it has 5 Ba at 2.63 to 2.73 Å, where Sn had 9 Ba at 3.49 to 4.20 Å (of which 5 Ba are now 5.59 to 5.70 Å away), and lies 2.3 Å off the site. At a charge of 0, with one unpaired electron and 46% of the atoms' spin on one N and one Ba, it has 5 Ba at 2.57 to 2.71 Å, where Sn had 9 Ba at 3.49 to 4.20 Å (of which 5 Ba are now 5.59 to 5.82 Å away), and lies 2.4 Å off the site.", "At a charge of +1 and 0 it has moved so far that it is really an interstitial beside a vacancy. Only the nearest neighbours are listed, so longer bonds may be left out.", "The remaining notes are on the crystal's structure and ground state.", "In r²SCAN, a gap as narrow as this crystal's is often half the real one, or less."]}, "run_times": {"this_property": ["Our DFT code, r²SCAN DFPT permittivity and Born charges with their ground state (12 atoms, 90 k-points, further k-points of its own for the field's response): 85 s on 16 vCPUs (AMD EPYC).", "Our DFT code, RPA@r²SCAN dielectric matrix at one q-point with its ground state (12 atoms, 2 k-points, 2,223 empty bands, 100 eV screening cutoff): 1.9 min on 16 vCPUs (AMD EPYC).", "Our DFT code, DD-RSH-CAM single point (12 atoms, 45 k-points): 2.0 min on 32 vCPUs (AMD EPYC).", "Our DFT code, DD-RSH-CAM's screened stand-in single point with band energies, 3 runs (12 atoms, 45 k-points): from 3.0 min (bands at 3 k-points) to 4.9 min (bands at 7 k-points) on 32 vCPUs (AMD EPYC), summing to 12 min.", "Our DFT code, r²SCAN single point, 2 runs (12 atoms): 11 s (24 k-points) and 22 s (90 k-points) on 4 vCPUs (AMD EPYC).", "Our DFT code, HSE06 single point with band energies, 2 runs (12 atoms, 45 k-points): 2.4 min (bands at 3 k-points) and 3.1 min (bands at 7 k-points) on 32 vCPUs (AMD EPYC).", "Our DFT code, r²SCAN single point with band energies (12 atoms, 54 k-points, bands at 4 k-points): 16 s on 4 vCPUs (AMD EPYC).", "Our DFT code, r²SCAN DFPT permittivity and Born charges with their ground state (12 atoms, 16 k-points): 3.3 min on 16 vCPUs (AMD EPYC).", "Our DFT code, r²SCAN DFPT Γ-point phonons with their ground state (12 atoms, 16 k-points): 5.2 min on 16 vCPUs (AMD EPYC).", "pydefect, finite-size charge corrections, 12 runs: 2 s each on 4 vCPUs (Intel Xeon), summing to 24 s.", "Its runs, timed or not, include those on the perfect crystal, and the semilocal search for the defect's structures."]}}